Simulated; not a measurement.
{"formula": "YAg", "space_group": "Pm-3m", "property": "relaxed structure and ground state", "method": {"name": "rVV10", "program": "VASP 6.6.1", "in_general": "The crystal is relaxed with density functional theory in VASP, a plane-wave PAW code, using rVV10, a nonlocal van der Waals functional, with spin. DFT starts from a learned potential's guess (PET-MAD or PET-OMat) where that lies near the starting structure, and from the starting structure too where the guess goes far. A few collinear magnetic orders are tried wherever a moment survives, and the relaxation keeps the starting symmetry unless such an order lowers it. All this is at 0 K, for perfectly ordered crystals, without zero-point energy, spin–orbit coupling or a Hubbard U. VASP gives the energies, forces and stresses, and our own optimiser moves the atoms and the cell, with the stress corrected for the finite cutoff."}, "values": {"volume_Å3_per_atom": 24.39, "density_g_per_cm3": 6.7, "formation_energy_eV_per_atom": -0.349, "band_gap_eV": 0.0, "magnetic_order": "none"}, "structure": {"cell": {"a": 3.654}, "sites": [["Y", "1a", 0, 0, 0], ["Ag", "1b", 0.5, 0.5, 0.5]], "relaxed_in": "rVV10", "starting_structure": "a measured one from the Crystallography Open Database", "before_relaxation": {"space_group": "Pm-3m", "cell": {"a": 3.61}, "sites": [["Y", "1a", 0, 0, 0], ["Ag", "1b", 0.5, 0.5, 0.5]]}}, "measured": ["Measured at an unlisted temperature: a = 3.610 Å (IMD special report series 10, 303, 1964; COD 1509564). The relaxed volume is 3.7% larger."], "notes_on_the_results": {"notes": ["Relaxed YAg: space group Pm-3m, 2 atoms in the primitive cell, 24.39 Å³ per atom, 6.70 g/cm³", "Neighbours: Y has 8 Ag at 3.16 Å and 6 Y at 3.65 Å. Ag has 8 Y at 3.16 Å and 6 Ag at 3.65 Å.", "Formation energy: −0.349 eV per atom, from hcp Y (space group P6_3/mmc) and fcc Ag (space group Fm-3m).", "Magnetism: no moments. No lower state came from starting with parallel or opposed spins.", "Band gap (rVV10): none, so it is a metal. The density of states at the Fermi level, averaged over about 0.1 eV, is 0.61 per eV per atom."]}, "run_times": {"this_calculation": ["VASP, rVV10 single point, 6 runs (light settings): from 14 s (2 atoms, 864 k-points) to 67 s (4 atoms, 432 k-points, spin-polarised) on 16 vCPUs, summing to 4.0 min.", "The learned potential PET-OMat, finite-difference Hessian to precondition DFT's relaxation, 2 runs (2 atoms): 7 to 8 s each on 4 vCPUs (AMD EPYC).", "VASP, rVV10 relaxation, 2 runs (2 atoms, 3 steps): 58 s (11×11×11 k-mesh) and 64 s (2,916 k-points) on 16 vCPUs.", "VASP, rVV10 single point with band energies (2 atoms, 11×11×11 k-mesh, bands at 91 k-points): 23 s on 16 vCPUs (Intel Xeon).", "Together these used 1.7 vCPU-hours."]}}